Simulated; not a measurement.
{"title": "P in place of Si, by its depth in H-covered Si(001)-2×1", "sort": "surface segregation", "process": "epitaxy on Si from the vapour, or its doping, pretreatment or contamination", "equation": "P (deep) + Si (shallow) → P (shallow) + Si (deep)", "surface": "H-covered Si(001)-2×1: rows of dimers, eight to a cell. Each dangling bond bears H.", "series": [{"series": "surface segregation, as the dopant changes (crystal: Si; face: (001)-2×1; cover: H)", "what_changes": "the dopant", "here": "P"}, {"series": "surface segregation, as the cover changes (dopant: P; crystal: Si; face: (001)-2×1)", "what_changes": "the cover", "here": "H"}, {"series": "surface segregation, as the crystal changes (dopant: P; face: (001)-2×1; cover: H)", "what_changes": "the crystal", "here": "Si"}, {"series": "surface segregation, as the face changes (dopant: P; crystal: Si; cover: H)", "what_changes": "the face", "here": "(001)-2×1"}, {"series": "surface segregation, as the strain changes (dopant: P; crystal: Si; face: (001)-2×1; cover: H)", "what_changes": "the strain", "here": "none"}], "method": {"slab": "The slab has 14 atomic layers, and was built at the bulk's r²SCAN+rVV10 lattice constants. Its lowest two layers are held, as is the underside's ending of H. The top's reconstruction and cover were chosen, and weren't tested against others. The dopant was relaxed from the lattice's sites. No other form, such as an interstitial, was searched for. For this record DFT relaxed all but the 64 held atoms of the slab's 272 (Si₂₂₃PH₄₈), in a periodic cell of 15.37 by 15.37 Å at 90° (2.36 nm²) that is 32.5 Å high.", "dft": "Plane-wave PAW DFT in our DFT code, with a cutoff of 510 eV (around which the plane waves fade out), the single k-point (0.25, 0.25), Gaussian smearing of 0.02 eV and a dipole correction. Each gas is one molecule in a box, at the same cutoff. Structures were converged on r²SCAN+rVV10's own forces, to 0.03 eV/Å unless a doubt says otherwise, by our optimiser, in which a learned potential only chooses the next point. Each energy is then a single point with a search for lower electronic states, magnetic ones included. The values in HSE06-D3(BJ), rev-vdW-DF2, RPBE and ωB97M-V are such single points on r²SCAN+rVV10's structures, and not those methods' own minima or saddles. RPBE has no dispersion term, so can put a state that dispersion binds, as it does a large adsorbed molecule, far too high.", "search": "Each slab was relaxed by DFT from the built lattice, with no search for rebuilt forms, so a lower form may exist."}, "known_errors": ["This sort of step missed our check against measurements. Against 6 measured segregation enthalpies on Si(001) and Ge(001), r²SCAN+rVV10 was off by 0.29 eV on average (53% of their mean size), and too low in 4. On the same structures the error was 0.30 eV (53%) in HSE06-D3(BJ), 0.26 eV (47%) in rev-vdW-DF2, 0.28 eV (51%) in RPBE. Of 9 differences over 0.3 eV between those cases, r²SCAN+rVV10 had the right sign in 8, and was off by 0.39 eV (72%) on average. The references are all one laboratory's, from growth that may not have reached equilibrium, and no compound was checked.", "On our structures, mostly of non-metals, VASP's single points repeated 133 of r²SCAN+rVV10's barriers to 0.008 eV on average (1% of their mean size), and 159 reaction energies to 0.012 eV (1%). A finer k-mesh moved such values by under 0.01 eV on average (under 1%), and by 0.17 eV at most.", "Segregation energies can depend more on the k-mesh than that average, where the dopant gives a carrier. A dopant can also give its carrier to the surface's own states, and its energy then needn't have levelled off by the deep reference's layer.", "Energies are electronic ones, extrapolated to no smearing, with no zero-point, thermal or entropy terms and no spin–orbit coupling. They hold for this slab and coverage, and the slab's size wasn't varied for this case."], "values": [{"quantity": "segregation energy to the top atomic layer", "definition": "The neutral slab's energy with the P atom there, less that with it in the ninth atomic layer, so it's negative where the shallower site is favoured. There is one P atom to 236 Å² of the face, so neither state is the dilute bulk's. In a covered site the P atom starts bonded to that site's H.", "eV": {"r²SCAN+rVV10": 0.16, "HSE06-D3(BJ)": 0.05, "rev-vdW-DF2": 0.22, "RPBE": 0.25}, "agreement": "The slab's 3 methods with dispersion agree on the sign, and span 0.17 eV, or 106% of r²SCAN+rVV10's value. RPBE, without dispersion, has the same sign as r²SCAN+rVV10."}, {"quantity": "segregation energy to the second atomic layer", "definition": "As for the value before, at this site.", "eV": {"r²SCAN+rVV10": -0.02, "HSE06-D3(BJ)": -0.06, "rev-vdW-DF2": 0.0, "RPBE": 0.01}, "agreement": "The slab's 3 methods with dispersion span 0.06 eV."}, {"quantity": "segregation energy to the third atomic layer (between the dimer rows)", "definition": "As for the value before, at this site.", "eV": {"r²SCAN+rVV10": 0.25, "HSE06-D3(BJ)": 0.25, "rev-vdW-DF2": 0.24, "RPBE": 0.24}, "agreement": "The slab's 3 methods with dispersion agree on the sign, and span 0.01 eV, or 4% of r²SCAN+rVV10's value. RPBE, without dispersion, has the same sign as r²SCAN+rVV10."}, {"quantity": "segregation energy to the third atomic layer (under a dimer row)", "definition": "As for the value before, at this site.", "eV": {"r²SCAN+rVV10": -0.15, "HSE06-D3(BJ)": -0.23, "rev-vdW-DF2": -0.11, "RPBE": -0.07}, "agreement": "The slab's 3 methods with dispersion agree on the sign, and span 0.12 eV, or 80% of r²SCAN+rVV10's value. RPBE, without dispersion, has the same sign as r²SCAN+rVV10."}, {"quantity": "segregation energy to the fourth atomic layer (between the dimer rows)", "definition": "As for the value before, at this site.", "eV": {"r²SCAN+rVV10": 0.16, "HSE06-D3(BJ)": 0.18, "rev-vdW-DF2": 0.15, "RPBE": 0.15}, "agreement": "The slab's 3 methods with dispersion agree on the sign, and span 0.03 eV, or 19% of r²SCAN+rVV10's value. RPBE, without dispersion, has the same sign as r²SCAN+rVV10."}, {"quantity": "segregation energy to the fourth atomic layer (under a dimer row)", "definition": "As for the value before, at this site.", "eV": {"r²SCAN+rVV10": -0.09, "HSE06-D3(BJ)": -0.1, "rev-vdW-DF2": -0.08, "RPBE": -0.08}, "agreement": "The slab's 3 methods with dispersion agree on the sign, and span 0.02 eV. RPBE, without dispersion, has the same sign as r²SCAN+rVV10."}, {"quantity": "segregation energy to the sixth atomic layer", "definition": "As for the value before, at this site.", "eV": {"r²SCAN+rVV10": 0.01, "HSE06-D3(BJ)": 0.01, "rev-vdW-DF2": 0.01, "RPBE": 0.01}, "agreement": "The slab's 3 methods with dispersion agree on the sign, and span 0.00 eV."}, {"quantity": "segregation energy to the top atomic layer, with that site's H gone to the gas as ½ H₂", "definition": "The energy of the slab with a bare P atom in its top layer and of half a H₂ molecule, less that of the wholly covered slab with the P atom in the ninth atomic layer.", "eV": {"r²SCAN+rVV10": -0.7, "HSE06-D3(BJ)": -0.79, "rev-vdW-DF2": -0.66, "RPBE": -0.78}, "agreement": "The slab's 3 methods with dispersion agree on the sign, and span 0.13 eV, or 19% of r²SCAN+rVV10's value. RPBE, without dispersion, has the same sign as r²SCAN+rVV10."}], "notes": ["HSE06-D3(BJ)'s values are less sure, since the program warned of the state “P in the top atomic layer”, the state “P in the second atomic layer”, the state “P in the third atomic layer (between the dimer rows)”, the state “P in the third atomic layer (under a dimer row)”, the state “P in the fourth atomic layer (between the dimer rows)”, the state “P in the fourth atomic layer (under a dimer row)”, the state “P in the sixth atomic layer” and the state “P in the ninth atomic layer” (gap may close).", "In HSE06-D3(BJ) the atoms' moments differ much from r²SCAN+rVV10's in the state “P in the fourth atomic layer (under a dimer row)”."], "states": {"about": "All of these are r²SCAN+rVV10's, unless a key names another method. An atom's number is its place in the cell, and a bonded neighbour is any atom within about 1.3 times the sum of the covalent radii, which at a saddle can be a mere contact. Bader's charges are left out where their basins were doubtful, and on a slab with covalent bonds between like atoms, where their signs can mislead. Löwdin's are on another scale, and are too positive by the electrons that their orbitals miss, as their mean shows. Atoms' moments are Hirshfeld's. A slab's gap and edges are those of the whole thin slab at its k-points, surface states and underside included, so they aren't the material's own. Those points omit Γ, so they can overstate even the slab's gap, and serve only to compare states. Where a molecule has no bound empty level, its LUMO is a state of its box. The dipole is the whole cell's, and is positive where its positive end is on top.", "each": [{"state": "P in the top atomic layer", "formula": "Si₂₂₃PH₄₈", "forms_relaxed_by_dft": 1, "bonded_neighbours_Å": {"P11": "H271 1.42, Si23 2.32, Si27 2.33, Si12 2.34"}, "loewdin_charges_e": {"P11": 0.12, "mean of all atoms": 0.04}, "moments_muB": {"cell": 0.94}, "gap_eV": {"r²SCAN+rVV10": 0.05, "HSE06-D3(BJ)": 0.14}, "band_edges_from_the_vacuum_eV": {"HSE06-D3(BJ)": {"highest_filled": -3.46, "lowest_empty": -3.31}}, "dipole_e_Å": 0.53, "positions_Å": "P11 8.44 7.68 24.23; Si12 10.78 7.68 24.39; Si23 7.82 5.70 23.19; Si27 7.81 9.67 23.20; H271 7.96 7.68 25.56"}, {"state": "P in the second atomic layer", "formula": "Si₂₂₃PH₄₈", "forms_relaxed_by_dft": 1, "bonded_neighbours_Å": {"P23": "Si39 2.31, Si11 2.33, Si7 2.33, Si38 2.38"}, "loewdin_charges_e": {"P23": -0.01, "mean of all atoms": 0.04}, "moments_muB": {"cell": 0.85}, "gap_eV": {"r²SCAN+rVV10": 0.04, "HSE06-D3(BJ)": 0.11}, "band_edges_from_the_vacuum_eV": {"HSE06-D3(BJ)": {"highest_filled": -3.45, "lowest_empty": -3.34}}, "dipole_e_Å": 0.51, "positions_Å": "Si7 8.42 3.87 24.41; Si11 8.41 7.65 24.40; P23 7.84 5.76 23.17; Si38 5.77 5.77 22.00; Si39 9.65 5.76 21.74"}, {"state": "P in the third atomic layer (between the dimer rows)", "formula": "Si₂₂₃PH₄₈", "forms_relaxed_by_dft": 1, "bonded_neighbours_Å": {"P38": "Si22 2.37, Si23 2.37, Si54 2.38, Si58 2.38"}, "loewdin_charges_e": {"P38": 0.01, "mean of all atoms": 0.04}, "moments_muB": {"cell": 0.93}, "gap_eV": {"r²SCAN+rVV10": 0.05, "HSE06-D3(BJ)": 0.13}, "band_edges_from_the_vacuum_eV": {"HSE06-D3(BJ)": {"highest_filled": -3.52, "lowest_empty": -3.39}}, "dipole_e_Å": 0.44, "positions_Å": "Si22 3.74 5.77 23.24; Si23 7.80 5.76 23.24; P38 5.77 5.77 22.01; Si54 5.77 3.83 20.63; Si58 5.76 7.70 20.63"}, {"state": "P in the third atomic layer (under a dimer row)", "formula": "Si₂₂₃PH₄₈", "forms_relaxed_by_dft": 1, "bonded_neighbours_Å": {"P39": "Si59 2.32, Si55 2.32, Si23 2.32, Si24 2.32"}, "loewdin_charges_e": {"P39": 0.02, "mean of all atoms": 0.04}, "moments_muB": {"cell": 0.9}, "gap_eV": {"r²SCAN+rVV10": 0.05, "HSE06-D3(BJ)": 0.13}, "band_edges_from_the_vacuum_eV": {"HSE06-D3(BJ)": {"highest_filled": -3.52, "lowest_empty": -3.4}}, "dipole_e_Å": 0.42, "positions_Å": "Si23 7.83 5.77 23.20; Si24 11.39 5.76 23.20; P39 9.61 5.77 21.72; Si55 9.61 3.83 20.45; Si59 9.60 7.70 20.45"}, {"state": "P in the fourth atomic layer (between the dimer rows)", "formula": "Si₂₂₃PH₄₈", "forms_relaxed_by_dft": 1, "bonded_neighbours_Å": {"P58": "Si74 2.37, Si75 2.37, Si42 2.37, Si38 2.37"}, "loewdin_charges_e": {"P58": 0.01, "mean of all atoms": 0.04}, "gap_eV": {"r²SCAN+rVV10": 0.0, "HSE06-D3(BJ)": 0.09}, "dipole_e_Å": 0.52, "positions_Å": "Si38 5.77 5.77 22.03; Si42 5.76 9.60 22.03; P58 5.77 7.69 20.64; Si74 3.89 7.69 19.19; Si75 7.64 7.68 19.19"}, {"state": "P in the fourth atomic layer (under a dimer row)", "formula": "Si₂₂₃PH₄₈", "forms_relaxed_by_dft": 1, "bonded_neighbours_Å": {"P59": "Si43 2.31, Si39 2.32, Si76 2.33, Si75 2.33"}, "loewdin_charges_e": {"P59": 0.03, "mean of all atoms": 0.04}, "gap_eV": {"r²SCAN+rVV10": 0.0, "HSE06-D3(BJ)": 0.08}, "dipole_e_Å": 0.54, "positions_Å": "Si39 9.61 5.78 21.76; Si43 9.61 9.60 21.76; P59 9.61 7.69 20.45; Si75 7.65 7.69 19.20; Si76 11.57 7.69 19.20"}, {"state": "P in the sixth atomic layer", "formula": "Si₂₂₃PH₄₈", "forms_relaxed_by_dft": 1, "bonded_neighbours_Å": {"P87": "Si102 2.33, Si71 2.34, Si75 2.34, Si103 2.36"}, "loewdin_charges_e": {"P87": 0.02, "mean of all atoms": 0.04}, "gap_eV": {"r²SCAN+rVV10": 0.0, "HSE06-D3(BJ)": 0.09}, "dipole_e_Å": 0.35, "positions_Å": "Si71 7.64 3.85 19.19; Si75 7.63 7.68 19.19; P87 7.65 5.77 17.84; Si102 5.77 5.77 16.46; Si103 9.60 5.76 16.51"}, {"state": "P in the ninth atomic layer", "formula": "Si₂₂₃PH₄₈", "forms_relaxed_by_dft": 1, "bonded_neighbours_Å": {"P139": "Si122 2.34, Si151 2.34, Si155 2.34, Si123 2.35"}, "loewdin_charges_e": {"P139": 0.02, "mean of all atoms": 0.04}, "gap_eV": {"r²SCAN+rVV10": 0.0, "HSE06-D3(BJ)": 0.09}, "dipole_e_Å": 0.13, "positions_Å": "Si122 5.77 7.69 15.09; Si123 9.60 7.68 15.14; P139 7.70 7.69 13.75; Si151 7.70 5.77 12.41; Si155 7.69 9.60 12.40"}, {"state": "P in the top atomic layer, without that site's H", "formula": "Si₂₂₃PH₄₇", "forms_relaxed_by_dft": 1, "bonded_neighbours_Å": {"P11": "Si23 2.31, Si27 2.31, Si12 2.34"}, "loewdin_charges_e": {"P11": -0.19, "mean of all atoms": 0.04}, "gap_eV": {"r²SCAN+rVV10": 1.36, "HSE06-D3(BJ)": 1.78}, "band_edges_from_the_vacuum_eV": {"r²SCAN+rVV10": {"highest_filled": -5.07, "lowest_empty": -3.71}, "HSE06-D3(BJ)": {"highest_filled": -5.3, "lowest_empty": -3.52}}, "dipole_e_Å": 0.14, "positions_Å": "P11 8.32 7.69 24.56; Si12 10.65 7.69 24.43; Si23 7.84 5.85 23.25; Si27 7.84 9.53 23.25"}, {"state": "H₂ in the gas", "formula": "H₂", "bonded_neighbours_Å": {"H1": "H2 0.74"}, "loewdin_charges_e": {"H1": 0.04, "mean of all atoms": 0.04}, "homo_lumo_gap_eV": {"r²SCAN+rVV10": 10.91, "HSE06-D3(BJ)": 11.48}}]}, "run_times": ["a run of our DFT code that needed more memory, 8 runs (272 atoms): 320 to 468 s each on 16 vCPUs (AMD EPYC).", "r²SCAN+rVV10 relaxation in our DFT code, with the learned potential PET-MAD choosing the steps, 8 runs (272 atoms): 226 to 313 s each on 32 vCPUs (AMD EPYC).", "r²SCAN+rVV10 single point in our DFT code, with a search for lower electronic states, 9 runs (271 to 272 atoms): 167 to 370 s each on 16 vCPUs (AMD EPYC).", "rev-vdW-DF2 single point in our DFT code, with a search for lower electronic states, 9 runs (271 to 272 atoms): 113 to 451 s each on 16 vCPUs (AMD EPYC).", "RPBE single point in our DFT code, with a search for lower electronic states, 9 runs (271 to 272 atoms): 103 to 264 s each on 16 vCPUs (AMD EPYC).", "HSE06-D3(BJ) single point in our DFT code, with a search for lower electronic states, 9 runs (271 to 272 atoms): 35 to 40 s each on one H200.", "r²SCAN+rVV10 relaxation in our DFT code, with the learned potential PET-MAD choosing the steps (271 atoms): 102 s on 16 vCPUs (AMD EPYC).", "ωB97M-V single point in our DFT code, with a search for lower electronic states (271 atoms): 141 s on one H200.", "r²SCAN+rVV10 relaxation of a molecule in our DFT code, with the learned potential PET-MAD choosing the steps (2 atoms): 15 s on 8 vCPUs (AMD EPYC).", "r²SCAN+rVV10 single point of a molecule in our DFT code, with a search for lower electronic states (2 atoms): 18 s on 8 vCPUs (AMD EPYC).", "rev-vdW-DF2 single point of a molecule in our DFT code, with a search for lower electronic states (2 atoms): 9 s on 8 vCPUs (AMD EPYC).", "RPBE single point of a molecule in our DFT code, with a search for lower electronic states (2 atoms): 6 s on 8 vCPUs (AMD EPYC).", "HSE06-D3(BJ) single point of a molecule in our DFT code, with a search for lower electronic states (2 atoms): 9 s on 8 vCPUs (AMD EPYC).", "ωB97M-V single point of a molecule in our DFT code, with a search for lower electronic states (2 atoms): 22 s on 8 vCPUs (AMD EPYC)."]}